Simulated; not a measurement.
{"what": "The least recoil energy that knocks O off a surface, as in sputtering and in the ion step of plasma atomic layer etching", "surface": "bare TiN(100), then modified (added O: 1 in the cell, or 1.4 per nm²)", "kick": "It's given to the O atom, along the outward normal.", "series": "Other records change the material, its ending, the modifier, its coverage, the kicked atoms or the angle.", "method": "Born–Oppenheimer molecular dynamics in plane-wave PAW DFT, with r²SCAN in VASP, a cutoff of 400 eV and no dipole correction. It has a shifted 2×2 mesh, Gaussian smearing of 0.2 eV, whose free energy it follows, and the PAW files N, O and Ti_pv.", "search": "The kicked atoms are given one common velocity, and the rest start still, at 0 K. Velocity Verlet moves them on VASP's forces, with no thermostat and a time step that keeps each move under about 0.1 Å. As bonds stretch, the electrons are solved again from spin-polarised starts, and a lower state is taken. A trial near the threshold then goes back to about where that state became the lower. The energy that it still gains is added to the outward motion of the kicked atoms and their ligands. A trial ends once the leading atom has turned back, or has come clear, with whatever it carries, by 2.5 Å more than the covalent radii's sum and at least 4 Å, or by 0.8 Å less once it's over the whole slab and pulled by under 0.2 eV/Å. One that does neither in 1.6 ps or 700 steps, or that nears the slab's next image, counts as not leaving. One that is clear counts as leaving if it has energy to spare. That is its kinetic energy along the normal, less the binding that remains and the numerical drift of the total energy, of which a hot molecule, or one with atoms that weren't kicked, is charged only its rise's share. The binding comes from the slab and the fragment calculated apart, each neutral and as it stands. Kicks are tried until one that takes it off and one that doesn't lie within 6%. That assumes that a stronger kick never does less, which can fail where the atom runs into others or can take them with it. Where that seemed likely, a weaker kick was tried too.", "limits": "This is one site and one direction, and counts only the first flight. What leaves is taken to be neutral, and the electrons stay in their lowest state that was found. Their total spin is free to change, which a real flight may be too quick for, and would then cost more. There are no vibrations, which would spread the threshold, and no spin–orbit coupling, which would lower it for a heavy open-shell atom. It isn't the ion energy at which sputtering begins, since an ion passes on only part of its energy, and that has to be turned outwards.", "check_against_measurements": "Three thresholds in r²SCAN were checked against electron-beam damage. A threshold's largest part is the energy to free an atom, which was checked by 24 elements' cohesive energies, without zero-point or spin–orbit terms. In r²SCAN those are a mean of 0.36 eV (6%) off, and the differences between elements 0.51 eV (25%), of which 94% have the right sign. The three thresholds meet the marks that were set beforehand, and those differences miss theirs, of 20%. Neither check has a surface of this sort, so it's unchecked.", "slab": "Ti₃₂N₃₂O, over 71 Å². The slab was cut from the bulk crystal, with 4 atomic layers. The lowest 2 are held at the bulk's places. The modified layer is the lowest, in r²SCAN+rVV10 in our DFT code, of those that learned potentials proposed after 5,143 trial structures. A plasma leaves a layer that is less ordered, and often thicker. Its lattice is r²SCAN+rVV10's, from our DFT code. Its free atoms were relaxed in r²SCAN in VASP, to a largest force of 0.03 eV/Å.", "threshold_in_r²SCAN": {"eV": 8.13, "between_eV": [8.053, 8.496], "found": "where the spare energy vanishes, by interpolation", "the_O_leaves_just_above_it_as": "O", "ratio_to_the_frozen_removal_energy": 1.07}, "the_kicked_atoms": {"about": "In r²SCAN, before the kick. Bonds are judged by distance, up to 1.25 times the covalent radii's sum, but none is counted between a compound's cations, and only one for an H on a non-metal. Bader's charges scatter by about 0.1 e between like atoms.", "kicked_mass_Da": 16.0, "depth_of_the_O_under_the_highest_atom_Å": 0.0, "bonds_to_the_rest_Å": {"O–Ti": [1.66]}, "Bader_charges_e": {"the_kicked_O": -0.95, "mean_of_the_atoms_that_hold_it": {"Ti": 1.94}}}, "frozen_removal_energy": {"about": "The energy to take the kicked atoms far away with every atom frozen, theirs and the slab's, as single points on the r²SCAN structure. The slab and the free atoms are each neutral, and each the lowest that a few starting spins led to. The other methods start from r²SCAN's electronic states, and only rVV10 has long-range dispersion. Nothing relaxes, so it's more than a desorption energy.", "eV": {"r²SCAN": 7.63, "r²SCAN+rVV10": 7.7, "PBEsol": 8.01, "RPBE": 7.38}, "the_methods": "agree that it costs energy", "spread_eV": 0.63, "spread_%_of_r²SCAN's": 8.2, "moments_in_r²SCAN_μB": {"free O": 2}}, "trials_in_r²SCAN": [{"kick_eV": 8.053, "outcome": "O comes clear, but would fall back", "after_fs": 71, "steps_calculated": 36, "highest_rise_Å": 3.09, "kinetic_energy_along_the_normal_eV": 0.55, "binding_that_remains_eV": 0.63, "spare_eV": -0.09, "gained_by_changes_of_spin_state_eV": 0.35, "drift_of_the_total_energy_%_of_the_kick": 0.1}, {"kick_eV": 8.496, "outcome": "O leaves", "after_fs": 54, "steps_calculated": 33, "highest_rise_Å": 2.92, "kinetic_energy_along_the_normal_eV": 1.15, "binding_that_remains_eV": 0.66, "spare_eV": 0.46, "gained_by_changes_of_spin_state_eV": 0.37, "drift_of_the_total_energy_%_of_the_kick": 0.4}, {"kick_eV": 10.98, "outcome": "O leaves", "after_fs": 38, "steps_calculated": 34, "highest_rise_Å": 3.03, "kinetic_energy_along_the_normal_eV": 3.85, "binding_that_remains_eV": 0.62, "spare_eV": 3.22, "gained_by_changes_of_spin_state_eV": 0.33, "drift_of_the_total_energy_%_of_the_kick": 0.1}], "least_energy_of_a_particle_that_could_give_the_kick": {"about": "By the kinematics of one elastic head-on collision, from the r²SCAN threshold. They hold only for one direct hit from behind the atom, as by an electron that has crossed a thin foil, and aren't thresholds for a plasma's ions.", "an_ion_eV": {"He": 12.7, "Ne": 8.24, "Ar": 9.95, "Kr": 15.1, "Xe": 21.0}, "an_electron_keV": 56.2}, "tests_of_the_method": {"The frozen removal energy in r²SCAN on a shifted 4×4 mesh": {"eV": 7.69, "difference_eV": 0.06, "difference_%": 0.8}, "The whole search in r²SCAN with half the time step": {"eV": 8.15, "difference_eV": 0.02, "difference_%": 0.2, "between_eV": [7.895, 8.329]}}, "structure": {"about": "In Å, with atoms counted from 0.", "cell": [[8.449, 0.0, 0.0], [0.0, 8.449, 0.0], [0.0, 0.0, 22.5]], "symbols": ["Ti", "Ti", "Ti", "Ti", "Ti", "Ti", "Ti", "Ti", "N", "N", "N", "N", "N", "N", "N", "N", "Ti", "Ti", "Ti", "Ti", "Ti", "Ti", "Ti", "Ti", "N", "N", "N", "N", "N", "N", "N", "N", "Ti", "Ti", "Ti", "Ti", "Ti", "Ti", "Ti", "Ti", "N", "N", "N", "N", "N", "N", "N", "N", "Ti", "Ti", "Ti", "Ti", "Ti", "Ti", "Ti", "Ti", "N", "N", "N", "N", "N", "N", "N", "N", "O"], "positions": [[2.112, 4.224, 2.0], [4.224, 6.336, 2.0], [2.112, 0.0, 2.0], [4.224, 2.112, 2.0], [6.336, 4.224, 2.0], [0.0, 6.336, 2.0], [6.336, 0.0, 2.0], [0.0, 2.112, 2.0], [4.224, 4.224, 2.0], [6.336, 6.336, 2.0], [4.224, 0.0, 2.0], [6.336, 2.112, 2.0], [0.0, 4.224, 2.0], [2.112, 6.336, 2.0], [0.0, 0.0, 2.0], [2.112, 2.112, 2.0], [4.224, 4.224, 4.112], [6.336, 6.336, 4.112], [4.224, 0.0, 4.112], [6.336, 2.112, 4.112], [0.0, 4.224, 4.112], [2.112, 6.336, 4.112], [0.0, 0.0, 4.112], [2.112, 2.112, 4.112], [6.336, 4.224, 4.112], [0.0, 6.336, 4.112], [6.336, 0.0, 4.112], [0.0, 2.112, 4.112], [2.112, 4.224, 4.112], [4.224, 6.336, 4.112], [2.112, 0.0, 4.112], [4.224, 2.112, 4.112], [6.336, 4.224, 6.298], [0.0, 6.337, 6.298], [6.274, 0.0, 6.274], [0.0, 2.112, 6.298], [2.112, 4.224, 6.298], [4.224, 6.399, 6.274], [2.174, 0.0, 6.274], [4.224, 2.05, 6.274], [0.0, 4.224, 6.266], [2.111, 6.335, 6.264], [0.0, 0.0, 6.285], [2.111, 2.114, 6.264], [4.224, 4.225, 6.285], [6.338, 6.335, 6.264], [4.224, 0.0, 6.24], [6.338, 2.114, 6.264], [0.0, 4.224, 8.312], [2.109, 6.333, 8.302], [0.0, 0.0, 8.302], [2.109, 2.116, 8.302], [4.224, 4.224, 8.302], [6.34, 6.333, 8.302], [4.223, -0.001, 8.914], [6.34, 2.116, 8.302], [2.122, 4.224, 8.453], [4.224, 6.323, 8.395], [2.098, 0.0, 8.395], [4.224, 2.126, 8.396], [6.326, 4.224, 8.453], [0.0, 6.347, 8.453], [6.35, 0.0, 8.396], [0.0, 2.102, 8.453], [4.222, -0.002, 10.571]], "held_atoms": [0, 1, 2, 3, 4, 5, 6, 7, 8, 9, 10, 11, 12, 13, 14, 15, 16, 17, 18, 19, 20, 21, 22, 23, 24, 25, 26, 27, 28, 29, 30, 31], "kicked_atoms": [64], "direction_of_the_kick": [0, 0, 1], "moves_of_over_0.2_Å_by_the_end_of_the_trial_at_8.496_eV": {"Ti 54": [0.0, 0.0, 0.3], "N 57": [0.0, 0.04, 0.21], "N 58": [0.04, 0.0, 0.21], "N 59": [0.0, -0.04, 0.21], "N 62": [-0.04, 0.0, 0.21], "O 64": [0.0, 0.0, 2.92]}}, "run_times": ["r²SCAN relaxation in VASP (65 atoms): 868 s on 32 vCPUs (AMD EPYC).", "single point in VASP (r²SCAN), 9 runs (64 to 65 atoms): 274 to 1,497 s each on 32 vCPUs (AMD EPYC, Intel Xeon).", "single points of a free atom or molecule in VASP, in several spin states (r²SCAN) (1 atoms): 37 s on 16 vCPUs (AMD EPYC).", "a leg of a r²SCAN trajectory in VASP, 15 runs (65 atoms): 1,047 to 5,360 s each on 32 vCPUs (AMD EPYC, Intel Xeon).", "single points in VASP (r²SCAN, r²SCAN+rVV10, PBEsol, RPBE), 2 runs (64 to 65 atoms): 375 to 431 s each on 32 vCPUs (AMD EPYC).", "single points of a free atom or molecule in VASP, in several spin states (r²SCAN, r²SCAN+rVV10, PBEsol, RPBE) (1 atoms): 45 s on 16 vCPUs (AMD EPYC).", "r²SCAN single point in VASP, with Bader's charges by critic2 (65 atoms): 249 s on 32 vCPUs (AMD EPYC)."]}